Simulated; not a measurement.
{"formula": "Y2O3", "space_group": "Ia-3", "property": "a dopant's or impurity's charge states, levels and formation energy", "of": {"defect": "Si on O's site"}, "series": ["Guests on O's site in Y2O3 (Ia-3)", "Si on O's site in different crystals"], "results": {"r²SCAN": {"method": {"name": "r²SCAN supercell at one k-point, searched from several starting structures in PBEsol, corrected for its size, and set against HSE06's band edges, with the energies of the states that are stable or nearly so from a larger supercell of 160 atoms", "program": "VASP 6.6.1 for the supercells and the alignment of the band edges, and our DFT code for the host's permittivities, gap in HSE06 and competing phases, with our own scripts for the search, the relaxations and the size correction", "known_error": "As it's run here, against 16 measured levels of s and p elements on a site (12 in Si or Ge), this method was 0.09 eV off on average, or 7% of the gap (34% at worst), where guessing mid-gap is 31% off. That passed our mark. It gave no value for 2 more. The tests of the method as it's run here weren't blind: the calculation, and our rules for which values count, were refined after results on those cases had been seen, though nothing was fitted to them. Formation energies were checked only for 8 interstitial 3d metals in Si, and were 0.43 eV (16%) from measured ones on average, and mostly too low.", "formation_energies": "They are VASP's, all lowered by 0.23 eV, which is our DFT code's difference from it on single points at a charge of +4, each with its own elements. That is because VASP's PAW files here are lighter. At a charge of +6 the shifted energy still lies about 0.12 eV above our DFT code's."}, "values": {"host_band_gap_in_HSE06_eV": 5.65, "stable_charges": null, "transition_levels": [{"charges": "+6/+5", "above_valence_band_eV": 1.98, "below_conduction_band_eV": 3.67}, {"charges": "+5/+4", "above_valence_band_eV": 2.08, "below_conduction_band_eV": 3.57}, {"charges": "+4/+3", "above_valence_band_eV": 3.25, "below_conduction_band_eV": 2.4}, {"charges": "+3/+2", "above_valence_band_eV": null, "below_conduction_band_eV": null}, {"charges": "+2/0", "above_valence_band_eV": null, "below_conduction_band_eV": null}, {"charges": "0/-2", "above_valence_band_eV": 4.81, "below_conduction_band_eV": 0.85}], "formation_energy_with_fermi_level_at_valence_band_top_eV": {"+6": -14.15, "+5": -12.17, "+4": -10.09, "+3": -6.83, "+2": null, "+1": 0.55, "0": 3.93, "-1": 8.74, "-2": 13.54}, "formation_energy_with_fermi_level_in_mid_gap_eV": 1.22, "growth_for_these_energies": {"favours_the_defect": "most", "chemical_potentials_from_elements_at_0_K_eV": {"Si": -0.2, "O": -5.38}, "in_equilibrium_with": ["solid Y₃Si₅ from our own calculations", "solid YSi from the Materials Project"]}, "unpaired_electrons": {"+6": 0, "+5": 1, "+4": 0, "+3": 1, "+2": 0, "0": 0, "-2": 0}}, "bader_charges": {"method": "Bader's partition of r²SCAN's density in our DFT code, on VASP's structures and spins, in units of e. They are usually much smaller than formal charges.", "doubt": "For this defect, or for many in silicon, our DFT code warned of the partition, or left some electrons in basins without a nucleus. So all these charges may be far off.", "by_the_cell's_charge": {"+6": {"guest": 3.29, "atom_that_it_replaces": -1.47, "nearest_neighbours": [{"element": "O", "count": 4, "mean_charge": -1.62, "in_the_perfect_crystal": -1.47}]}, "+5": {"guest": 3.29, "atom_that_it_replaces": -1.47, "nearest_neighbours": [{"element": "O", "count": 4, "mean_charge": -1.63, "in_the_perfect_crystal": -1.47}]}, "+4": {"guest": 1.82, "atom_that_it_replaces": -1.47, "nearest_neighbours": [{"element": "O", "count": 3, "mean_charge": -1.61, "in_the_perfect_crystal": -1.47}]}, "+3": {"guest": 1.79, "atom_that_it_replaces": -1.47, "nearest_neighbours": [{"element": "O", "count": 3, "mean_charge": -1.61, "in_the_perfect_crystal": -1.47}]}, "0": {"guest": -0.84, "atom_that_it_replaces": -1.47, "nearest_neighbours": [{"element": "O", "count": 1, "mean_charge": -1.59, "in_the_perfect_crystal": -1.47}]}, "−2": {"guest": -1.93, "atom_that_it_replaces": -1.47, "nearest_neighbours": [{"element": "Y", "count": 4, "mean_charge": 2.02, "in_the_perfect_crystal": 2.21}, {"element": "O", "count": 1, "mean_charge": -1.45, "in_the_perfect_crystal": -1.47}]}}}, "second_code": {"method": "Our DFT code repeated the stable states in r²SCAN as single points on VASP's structures and spins, with its own PAW files and its own energies of the elements. It then searched each for a lower electronic state, with the spin free and the atoms held. The structures, the band edges, any change in a larger supercell and any hydrogen-like estimate are taken from the first calculation, so those aren't checked.", "levels_above_valence_band": {"(+6/+5)": {"VASP_eV": 1.98, "dft_eV": 2.02, "difference_as_percent_of_the_gap": 0.8}, "(+5/+4)": {"VASP_eV": 2.08, "dft_eV": 2.16, "difference_as_percent_of_the_gap": 1.3}, "(+4/+3)": {"VASP_eV": 3.25, "dft_eV": 3.27, "difference_as_percent_of_the_gap": 0.4}, "(0/−2)": {"VASP_eV": 4.81, "dft_eV": 4.8, "difference_as_percent_of_the_gap": -0.2}}, "formation_energy_from_the_elements_in_mid_gap": {"VASP_eV": 6.64, "dft_eV": 6.41, "difference_as_percent": -3.4}, "search_by_charge": {"+6": "It found no state more than 0.05 eV lower.", "+5": "It found no state more than 0.05 eV lower.", "+4": "It found no state more than 0.05 eV lower.", "+3": "It found no state more than 0.05 eV lower.", "0": "It found no state more than 0.05 eV lower.", "−2": "It found no state more than 0.05 eV lower."}}, "g0w0": {"method": "Our DFT code ran G₀W₀ from r²SCAN, without spin–orbit coupling, on the host's own cell, with a k-mesh of 2×2×2, and on the defect's closed shells, with the supercell's 80 sites and one k-point. A closed shell's quasiparticle gives the level with the atoms held, and our own code corrects that for the cell's size, taking its charge as a point. VASP's energy of the relaxation that follows is added where an electron leaves, and subtracted where one arrives. A level that takes several electrons at once is the mean of its steps. These levels weren't converged in the cell's size or checked against measurements, and a d or f level can depend strongly on the functional from which G₀W₀ starts.", "host's_gap_eV": 6.19, "levels": {"(+6/+5)": {"r²SCAN's_level_as_percent_of_HSE06's_gap": 35, "G₀W₀'s_level_above_its_valence_band_eV": 2.26, "as_percent_of_its_gap": 37, "steps": [{"from_charge": 6, "to_charge": 5, "G₀W₀'s_level_with_the_atoms_held_eV": 3.46, "r²SCAN's_relaxation_energy_in_the_first_supercell_eV": 0.98, "change_in_a_larger_supercell_eV": -0.22}]}, "(+5/+4)": {"r²SCAN's_level_as_percent_of_HSE06's_gap": 37, "G₀W₀'s_level_above_its_valence_band_eV": 2.07, "as_percent_of_its_gap": 33, "steps": [{"from_charge": 4, "to_charge": 5, "G₀W₀'s_level_with_the_atoms_held_eV": -0.09, "r²SCAN's_relaxation_energy_in_the_first_supercell_eV": 2.42, "change_in_a_larger_supercell_eV": -0.26}]}, "(+4/+3)": {"r²SCAN's_level_as_percent_of_HSE06's_gap": 58, "G₀W₀'s_level_above_its_valence_band_eV": 3.58, "as_percent_of_its_gap": 58, "steps": [{"from_charge": 4, "to_charge": 3, "G₀W₀'s_level_with_the_atoms_held_eV": 4.49, "r²SCAN's_relaxation_energy_in_the_first_supercell_eV": 0.89, "change_in_a_larger_supercell_eV": -0.01}]}, "(0/−2)": {"r²SCAN's_level_as_percent_of_HSE06's_gap": 85, "G₀W₀'s_level_above_its_valence_band_eV": 5.17, "as_percent_of_its_gap": 84, "steps": [{"from_charge": 0, "to_charge": -1, "G₀W₀'s_level_with_the_atoms_held_eV": 6.0, "r²SCAN's_relaxation_energy_in_the_first_supercell_eV": 0.77}, {"from_charge": -2, "to_charge": -1, "G₀W₀'s_level_with_the_atoms_held_eV": 4.17, "r²SCAN's_relaxation_energy_in_the_first_supercell_eV": 0.92, "change_in_a_larger_supercell_eV": 0.02}]}}}}, "HSE06": {"method": {"name": "HSE06 supercell at one k-point, with the atoms relaxed from where r²SCAN left them after a search in PBEsol, and corrected for its size, with r²SCAN's changes of energy in a larger supercell of 160 atoms", "program": "Our DFT code, after the semilocal runs in VASP 6.6.1, with our own scripts for the search, the relaxations and the size correction", "known_error": "As it's run here, against 18 measured levels of s and p elements on a site (13 in Si or Ge), this method was 0.08 eV off on average, or 9% of the gap (36% at worst), and mostly too high, where guessing mid-gap is 32% off. That passed our mark. The tests of the method as it's run here weren't blind: the calculation, and our rules for which values count, were refined after results on those cases had been seen, though nothing was fitted to them."}, "values": {"host_band_gap_eV": 5.65, "stable_charges": null, "transition_levels": [{"charges": "+6/+5", "above_valence_band_eV": 2.1, "below_conduction_band_eV": 3.55}, {"charges": "+5/+4", "above_valence_band_eV": 2.21, "below_conduction_band_eV": 3.44}, {"charges": "+4/+3", "above_valence_band_eV": 3.33, "below_conduction_band_eV": 2.33}, {"charges": "+3/0", "above_valence_band_eV": null, "below_conduction_band_eV": null}, {"charges": "0/-2", "above_valence_band_eV": 4.85, "below_conduction_band_eV": 0.8}], "capture_of_a_carrier": {"charge_before": 3, "captures": "hole", "zero_phonon_line_eV": 3.33, "relaxation_energy_eV": 0.95, "mean_phonon_energy_meV": 54, "huang_rhys_factor": 17.5, "classical_barrier_to_nonradiative_capture_eV": 1.49, "emission_peak_if_radiative_eV": 2.38, "emission_width_at_300_K_eV": 0.6}}}, "DD-RSH-CAM": {"method": {"name": "DD-RSH-CAM supercell at one k-point, with the atoms relaxed from where r²SCAN left them after a search in PBEsol, and corrected for its size, with r²SCAN's changes of energy in a larger supercell of 160 atoms", "program": "Our DFT code, after the semilocal runs in VASP 6.6.1, with our own scripts for the search, the relaxations and the size correction", "known_error": "As it's run here, against 16 measured levels of s and p elements on a site (13 in Si or Ge), this method was 0.10 eV off on average, or 10% of the gap (42% at worst), and mostly too high, where guessing mid-gap is 31% off. That passed our mark. It gave no value for 2 more. The tests of the method as it's run here weren't blind: the calculation, and our rules for which values count, were refined after results on those cases had been seen, though nothing was fitted to them."}, "values": {"host_band_gap_eV": 7.08, "stable_charges": null, "transition_levels": [{"charges": "+6/+5", "above_valence_band_eV": 3.09, "below_conduction_band_eV": 3.99}, {"charges": "+5/+4", "above_valence_band_eV": 3.63, "below_conduction_band_eV": 3.45}, {"charges": "+4/+3", "above_valence_band_eV": 4.38, "below_conduction_band_eV": 2.7}, {"charges": "+3/0", "above_valence_band_eV": null, "below_conduction_band_eV": null}, {"charges": "0/-2", "above_valence_band_eV": 5.94, "below_conduction_band_eV": 1.14}], "capture_of_a_carrier": {"charge_before": 4, "captures": "hole", "zero_phonon_line_eV": 3.63, "relaxation_energy_eV": 2.97, "mean_phonon_energy_meV": null, "huang_rhys_factor": null, "classical_barrier_to_nonradiative_capture_eV": null, "emission_peak_if_radiative_eV": null, "emission_width_at_300_K_eV": null}}}}, "formation_energy_from_the_elements_in_mid_gap": {"about": "The guest comes from its element at 0 K, and any atom that it replaces returns to its own, so no compound limits their chemical potentials. The Fermi level is in the middle of HSE06's gap, and each method has its own lowest charge there. The elements have r²SCAN's structures and magnetic orders in each method, but for weak moments and moves worth under 0.05 eV, and any change that r²SCAN found in a larger supercell is added in each. Unless it's noted otherwise, the r²SCAN and rev-vdW-DF2 values are VASP's, shifted by our DFT code's difference from it on single points in r²SCAN. The HSE06 value comes from the same code and supercells as its levels, with no dispersion forces. The rev-vdW-DF2 value comes from single points in VASP on r²SCAN's structures and spins, at each charge within 0.5 eV of the lowest in r²SCAN. HSE06's and rev-vdW-DF2's formation energies haven't been checked against measurements. The shift of VASP's values is 0.23 eV downwards.", "r²SCAN": {"program": "VASP, shifted towards our DFT code", "charge": 4, "energy_eV": 6.41}, "HSE06": {"no_value": "It isn't settled in this method."}, "rev-vdW-DF2": {"program": "VASP, shifted towards our DFT code", "charge": 4, "energy_eV": 6.74}, "agreement": {"on_the_sign": "they agree", "spread_eV": 0.33, "spread_as_percent_of_the_mean_size": 5}}, "explaining_quantities": {"about": "These are for the first supercell, and the charges that came out stable, except those whose energy is only an estimate. Each functional relaxes from the last one's structure, and stops once it's predicted to gain under 8 meV more (16 in r²SCAN, after its first step), so distances may be a few hundredths of an Å off its own minimum, or still the last one's. One k-point can split bonds that should be equal, by as much as 6% for a soft centre in a narrow gap, and so a splitting of that size doesn't show a real distortion. A guest's move off its site may be false too. Orbitals are Kohn–Sham ones at the supercell's one k-point, which misses the band edges, and count from that functional's own valence-band top with no correction for the cell's charge, so they aren't transition levels. The nearest atoms needn't all be bonded.", "host_band_edges_on_r²SCAN's_structure_with_the_mean_potentials_aligned": {"r²SCAN": {"valence_band_top_eV": 0.0, "conduction_band_bottom_eV": 4.67}, "HSE06": {"valence_band_top_eV": -0.74, "conduction_band_bottom_eV": 4.92}}, "host_static_permittivity_in_r²SCAN_principal_values": [12.8, 12.8, 12.8], "r²SCAN": {"moments_and_shares": "within VASP's atomic spheres", "nearest_atoms_of_the_replaced_atom_Å": {"Y": [2.25, 2.27, 2.28, 2.33]}, "by_charge": {"+6": {"is_settled": false, "nearest_atoms_Å": {"O": [1.63, 1.63, 1.64, 1.64]}, "guest_off_its_site_Å": 2.36, "largest_move_of_a_host_atom_Å": 2.51, "the_cell's_moment_μB": 0, "highest_filled_orbital": {"eV": -0.08, "percent_on_the_guest": 0}, "lowest_empty_orbital": {"eV": 3.39, "percent_on_the_guest": 0}}, "+5": {"is_settled": false, "nearest_atoms_Å": {"O": [1.63, 1.63, 1.64, 1.64]}, "guest_off_its_site_Å": 2.41, "largest_move_of_a_host_atom_Å": 2.66, "the_cell's_moment_μB": 1, "moment_on_the_guest_μB": 0.0, "highest_filled_orbital": {"eV": 2.38, "percent_on_the_guest": 0}, "lowest_empty_orbital": {"eV": 3.71, "percent_on_the_guest": 0}}, "+4": {"is_settled": false, "nearest_atoms_Å": {"O": [1.68, 1.69, 1.7, 2.79]}, "guest_off_its_site_Å": 2.35, "largest_move_of_a_host_atom_Å": 0.82, "the_cell's_moment_μB": 0, "highest_filled_orbital": {"eV": 0.78, "percent_on_the_guest": 22}, "lowest_empty_orbital": {"eV": 3.92, "percent_on_the_guest": 4}}, "+3": {"is_settled": false, "nearest_atoms_Å": {"O": [1.69, 1.69, 1.71], "Y": [2.8]}, "guest_off_its_site_Å": 2.43, "largest_move_of_a_host_atom_Å": 0.78, "the_cell's_moment_μB": 1, "moment_on_the_guest_μB": 0.02, "highest_filled_orbital": {"eV": 2.95, "percent_on_the_guest": 6}, "lowest_empty_orbital": {"eV": 4.28, "percent_on_the_guest": 3}}, "0": {"is_settled": false, "nearest_atoms_Å": {"O": [1.82], "Y": [2.57, 2.76, 2.8]}, "guest_off_its_site_Å": 1.44, "largest_move_of_a_host_atom_Å": 0.44, "the_cell's_moment_μB": 0, "highest_filled_orbital": {"eV": 2.44, "percent_on_the_guest": 28}, "lowest_empty_orbital": {"eV": 4.37, "percent_on_the_guest": 8}}, "-2": {"is_settled": false, "nearest_atoms_Å": {"Y": [2.53, 2.57, 2.59, 3.01, 3.12], "O": [2.69, 3.12, 3.13]}, "guest_off_its_site_Å": 0.84, "largest_move_of_a_host_atom_Å": 0.42, "the_cell's_moment_μB": 0, "highest_filled_orbital": {"eV": 3.22, "percent_on_the_guest": 24}, "lowest_empty_orbital": {"eV": 5.0, "percent_on_the_guest": 1}}}}, "HSE06": {"moments_and_shares": "Hirshfeld's and Voronoi's, in our DFT code", "nearest_atoms_of_the_replaced_atom_Å": {"Y": [2.25, 2.27, 2.28, 2.33]}, "by_charge": {"+6": {"is_settled": false, "nearest_atoms_Å": {"O": [1.62, 1.63, 1.63, 1.64]}, "guest_off_its_site_Å": 2.36, "largest_move_of_a_host_atom_Å": 2.5, "the_cell's_moment_μB": 0, "highest_filled_orbital": {"eV": -0.09, "percent_on_the_guest": 0}, "lowest_empty_orbital": {"eV": 4.54, "percent_on_the_guest": 1}}, "+5": {"is_settled": false, "nearest_atoms_Å": {"O": [1.62, 1.63, 1.63, 1.63]}, "guest_off_its_site_Å": 2.41, "largest_move_of_a_host_atom_Å": 2.65, "the_cell's_moment_μB": 1, "moment_on_the_guest_μB": 0.03, "highest_filled_orbital": {"eV": 2.89, "percent_on_the_guest": 1}, "lowest_empty_orbital": {"eV": 4.68, "percent_on_the_guest": 1}}, "+4": {"is_settled": false, "nearest_atoms_Å": {"O": [1.68, 1.68, 1.69, 2.79]}, "guest_off_its_site_Å": 2.35, "largest_move_of_a_host_atom_Å": 0.83, "the_cell's_moment_μB": 0, "highest_filled_orbital": {"eV": 1.12, "percent_on_the_guest": 38}, "lowest_empty_orbital": {"eV": 4.96, "percent_on_the_guest": 4}}, "+3": {"is_settled": false, "nearest_atoms_Å": {"O": [1.68, 1.69, 1.69], "Y": [2.79]}, "guest_off_its_site_Å": 2.43, "largest_move_of_a_host_atom_Å": 0.79, "the_cell's_moment_μB": 1, "moment_on_the_guest_μB": 0.04, "highest_filled_orbital": {"eV": 3.56, "percent_on_the_guest": 6}, "lowest_empty_orbital": {"eV": 5.31, "percent_on_the_guest": 3}}, "0": {"is_settled": false, "nearest_atoms_Å": {"O": [1.82], "Y": [2.59, 2.77, 2.8]}, "guest_off_its_site_Å": 1.45, "largest_move_of_a_host_atom_Å": 0.44, "the_cell's_moment_μB": 0, "highest_filled_orbital": {"eV": 2.88, "percent_on_the_guest": 47}, "lowest_empty_orbital": {"eV": 5.41, "percent_on_the_guest": 22}}, "-2": {"is_settled": false, "nearest_atoms_Å": {"Y": [2.54, 2.57, 2.58, 3.04, 3.11], "O": [2.66, 3.11, 3.12]}, "guest_off_its_site_Å": 0.86, "largest_move_of_a_host_atom_Å": 0.41, "the_cell's_moment_μB": 0, "highest_filled_orbital": {"eV": 3.69, "percent_on_the_guest": 42}, "lowest_empty_orbital": {"eV": 6.01, "percent_on_the_guest": 1}}}}, "DD-RSH-CAM": {"moments_and_shares": "Hirshfeld's and Voronoi's, in our DFT code", "nearest_atoms_of_the_replaced_atom_Å": {"Y": [2.26, 2.27, 2.28, 2.32]}, "by_charge": {"+6": {"is_settled": false, "nearest_atoms_Å": {"O": [1.6, 1.61, 1.61, 1.62]}, "guest_off_its_site_Å": 2.36, "largest_move_of_a_host_atom_Å": 2.5, "the_cell's_moment_μB": 0, "highest_filled_orbital": {"eV": -0.09, "percent_on_the_guest": 0}, "lowest_empty_orbital": {"eV": 6.01, "percent_on_the_guest": 1}}, "+5": {"is_settled": false, "nearest_atoms_Å": {"O": [1.61, 1.61, 1.62, 1.62]}, "guest_off_its_site_Å": 2.41, "largest_move_of_a_host_atom_Å": 2.64, "the_cell's_moment_μB": 1, "moment_on_the_guest_μB": 0.03, "highest_filled_orbital": {"eV": 3.48, "percent_on_the_guest": 1}, "lowest_empty_orbital": {"eV": 6.15, "percent_on_the_guest": 1}}, "+4": {"is_settled": false, "nearest_atoms_Å": {"O": [1.65, 1.66, 1.66, 2.8]}, "guest_off_its_site_Å": 2.35, "largest_move_of_a_host_atom_Å": 0.87, "the_cell's_moment_μB": 0, "highest_filled_orbital": {"eV": 1.62, "percent_on_the_guest": 41}, "lowest_empty_orbital": {"eV": 6.45, "percent_on_the_guest": 5}}, "+3": {"is_settled": false, "nearest_atoms_Å": {"O": [1.65, 1.66, 1.66], "Y": [2.82]}, "guest_off_its_site_Å": 2.44, "largest_move_of_a_host_atom_Å": 0.83, "the_cell's_moment_μB": 1, "moment_on_the_guest_μB": 0.04, "highest_filled_orbital": {"eV": 4.21, "percent_on_the_guest": 6}, "lowest_empty_orbital": {"eV": 6.82, "percent_on_the_guest": 3}}, "0": {"is_settled": false, "nearest_atoms_Å": {"O": [1.78], "Y": [2.6, 2.79, 2.83]}, "guest_off_its_site_Å": 1.5, "largest_move_of_a_host_atom_Å": 0.44, "the_cell's_moment_μB": 0, "highest_filled_orbital": {"eV": 3.49, "percent_on_the_guest": 48}, "lowest_empty_orbital": {"eV": 7.0, "percent_on_the_guest": 21}}, "-2": {"is_settled": false, "nearest_atoms_Å": {"Y": [2.54, 2.58, 2.59, 3.04, 3.13], "O": [2.68, 3.12, 3.13]}, "guest_off_its_site_Å": 0.86, "largest_move_of_a_host_atom_Å": 0.42, "the_cell's_moment_μB": 0, "highest_filled_orbital": {"eV": 4.23, "percent_on_the_guest": 44}, "lowest_empty_orbital": {"eV": 7.47, "percent_on_the_guest": 1}}}}}, "structure": {"host": {"relaxed_in": "r²SCAN", "relaxed_by": "our DFT code", "cell": {"a": 10.609}, "sites": [["Y", "8a", 0, 0, 0], ["Y", "24d", 0.2826, 0, 0.25], ["O", "48e", 0.0983, 0.1408, 0.6299]], "starting_structure": "a measured one from the Crystallography Open Database"}, "defect_in_r²SCAN": {"supercell_vectors_Å": [[0.0, 0.0, -10.609], [0.0, 10.609, 0.0], [10.609, 0.0, 0.0]], "the_16_nearest_atoms_from_the_guest_by_charge_Å": {"+6, not settled": [["O", -0.97, -0.86, -0.98], ["O", -0.92, 0.92, 0.99], ["O", 0.97, 1.02, -0.85], ["O", 0.95, -0.96, 0.94], ["O", 1.69, -1.55, -1.74], ["Y", 2.87, -0.34, -0.41], ["Y", 0.15, 2.94, 0.18], ["Y", 0.16, -0.08, 2.95], ["Y", 0.29, -2.94, -0.46], ["Y", -2.99, -0.04, -0.08], ["Y", 0.29, -0.17, -2.98], ["O", -0.73, -3.85, 1.22], ["O", -1.22, 1.28, -3.75], ["O", -1.27, -1.4, 3.69], ["O", -0.82, 3.84, -1.42], ["O", -3.61, -1.42, 1.54]], "+5, not settled": [["O", -0.94, -0.89, -0.98], ["O", -0.92, 0.91, 0.99], ["O", 0.92, 1.02, -0.9], ["O", 0.92, -0.98, 0.94], ["O", 1.83, -1.48, -1.65], ["Y", 2.89, -0.18, -0.22], ["Y", -2.93, -0.02, -0.04], ["Y", 0.31, 2.93, 0.28], ["Y", 0.32, 0.01, 2.95], ["Y", 0.39, -2.92, -0.42], ["Y", 0.41, -0.15, -2.94], ["O", -0.64, -3.84, 1.26], ["O", -1.11, 1.3, -3.72], ["O", -1.14, -1.36, 3.7], ["O", -0.68, 3.83, -1.35], ["O", -3.53, -1.4, 1.59]], "+4, not settled": [["O", -1.0, 0.83, 1.07], ["O", -1.01, -0.99, -0.92], ["O", 0.81, -1.11, 1.01], ["O", 1.85, 1.37, 1.57], ["O", 1.84, -1.44, -1.53], ["Y", 2.8, -0.08, 0.07], ["Y", 0.42, -0.19, -2.81], ["Y", 0.39, 2.8, 0.46], ["Y", -2.93, -0.07, 0.07], ["Y", 0.37, -2.93, -0.32], ["Y", 0.41, 0.05, 2.94], ["O", -0.61, 3.73, -1.23], ["O", -1.1, 1.26, -3.63], ["O", -3.55, 1.32, -1.56], ["O", -1.1, -1.38, 3.78], ["O", -0.64, -3.9, 1.35]], "+3, not settled": [["O", -1.0, 0.84, 1.07], ["O", -1.0, -1.0, -0.92], ["O", 0.83, -1.1, 1.01], ["Y", 2.8, 0.07, -0.03], ["O", 1.88, -1.37, -1.58], ["O", 1.86, 1.41, 1.58], ["Y", 0.46, -0.05, -2.81], ["Y", 0.49, 2.81, 0.31], ["Y", -2.91, -0.03, 0.02], ["Y", 0.41, -2.89, -0.37], ["Y", 0.45, 0.1, 2.91], ["O", -1.06, 1.34, -3.68], ["O", -3.46, 1.36, -1.62], ["O", -0.64, 3.81, -1.29], ["O", -0.62, -3.86, 1.29], ["O", -1.08, -1.34, 3.74]], "0, not settled": [["O", -1.13, 1.25, 0.69], ["Y", -0.18, 0.19, 2.56], ["Y", -0.29, -2.57, -0.98], ["Y", 2.62, -0.03, -0.99], ["Y", -0.02, 2.75, -0.9], ["Y", -2.77, 0.41, -0.9], ["O", 1.25, -1.49, -2.3], ["O", 1.57, 1.52, -2.14], ["O", -1.87, -1.23, -2.13], ["Y", -0.14, 0.14, -3.12], ["O", -1.51, 1.78, -2.34], ["Y", 2.15, -2.5, 1.79], ["O", -1.58, -1.5, 3.06], ["O", 1.25, 1.84, 3.06], ["O", 1.37, -1.14, 3.41], ["O", -1.57, -3.61, 0.6]], "-2, not settled": [["Y", -0.73, 0.68, 2.33], ["Y", 2.23, 0.28, -1.25], ["Y", -0.62, -2.21, -1.2], ["O", -1.83, 1.88, 0.58], ["Y", 1.63, -2.01, 1.53], ["O", 0.81, -1.16, -2.77], ["Y", -0.47, 2.95, -0.89], ["O", 1.08, 1.87, -2.27], ["O", -2.24, -0.84, -2.24], ["Y", -3.1, 0.79, -0.92], ["Y", -0.57, 0.49, -3.29], ["O", 0.85, -0.7, 3.27], ["O", 3.35, -1.09, 0.4], ["O", 0.89, -3.5, -0.03], ["O", -2.06, -1.08, 2.91], ["O", 3.29, 1.81, -0.03]]}}}, "notes": {"on all the methods": ["Charges from +6 to −2 were calculated, in a supercell of 80 atoms whose images lie 10.6 Å apart. There, at one mean-value k-point, away from Γ, VASP relaxed 188 defect structures with PBEsol, and then, with r²SCAN, the best at each charge that the defect held. A relaxation stops, often at its first step in the second functional, once it is predicted to gain under 4 meV more in the first or 8 meV in the second (16 after its first step), and that gain is counted. One that runs out of steps may have up to 50 meV left. The size correction (after Kumagai and Oba) uses a static permittivity of 12.8. Of the structures in PBEsol, 92 began from random distortions, at charges of +6, +5, +4, +3, +2, +1, 0, −1 and −2. Where PBEsol left other forms near the best there, the lowest few were relaxed in r²SCAN too. Last, 16 in PBEsol began from the best structure of a nearby charge. That stage found no clearly lower state that is counted.", "At a charge of +3, +4 and +5 it has moved so far that it is really an interstitial beside a vacancy.", "Only the nearest neighbours are listed, so longer bonds may be left out.", "Every value leaves out spin–orbit coupling, which in r²SCAN hardly changes the host's gap.", "The host was relaxed with its symmetry kept. On a coarser k-mesh that both codes took, VASP's gap with the supercell's PAW files differs from our DFT code's in HSE06 by −0.007 eV (−0.1%), and in DD-RSH-CAM by −0.018 eV (−0.3%).", "DD-RSH-CAM's share of exact exchange comes from the electronic permittivity in r²SCAN, and wasn't made self-consistent. Fitted to the screening in the random-phase approximation on r²SCAN's bands, its inverse range is 1.37 Å⁻¹.", "The search can still miss a lower structure. In 91 settled defects of a random sample, twelve further random starting structures at each charge that they held lowered the least energy at some Fermi level by over 0.1 eV in 11, in r²SCAN's first supercell. The median of those falls was 0.4 eV (17% of the gap), and the largest 1.9 eV. Counting unstable charges too, 27 of 424 states fell by over 0.1 eV. This record's values include no such further random structures.", "To scale any error here, 0.1 eV is 1.8% of this crystal's gap in HSE06. The tests and other runs of ours that the methods' notes cite mostly used earlier builds of the programs."], "on r²SCAN": ["Aligned by the mean electrostatic potential, HSE06's valence-band top lies 0.74 eV below r²SCAN's, and its conduction-band bottom 0.24 eV above r²SCAN's, whose gap is 4.67 eV with the supercell's settings. Unless it is said below, a deep level stays put while those edges move, so its depth changes by that edge's shift.", "With r²SCAN, VASP also relaxed the states that are stable or nearly so in a larger supercell, of 160 atoms whose images lie 15.0 Å apart, and corrected them likewise. That changed their energies by +0.67 eV at +6, +0.45 eV at +5, +0.19 eV at +4, +0.18 eV at +3, +0.11 eV at +2, −0.01 eV at +1, −0.04 eV at 0, −0.04 eV at −1 and −0.02 eV at −2. The results include those changes, while the structures and the relaxation that follows a capture are the first cell's. Any other charge takes the change of the nearest one that was repeated. Counting from the valence-band top, the first cell alone gave (+6/+5) at 2.20 eV; (+5/+4) at 2.34 eV; (+4/+3) at 3.26 eV; (+3/0) at 3.66 eV; (0/−2) at 4.80 eV. Not all of that is settled. A still larger cell might move (+6/+5), (+5/+4) and the formation energy by up to as much again, either way.", "The level (0/−2) takes more than one electron at once, but there the charge −1 lies 0.01 eV higher, so near that a negative U isn't shown.", "At a charge of −2, it has 4 Y at 2.53 to 3.01 Å and 1 O at 2.69 Å, where O had 4 Y at 2.25 to 2.33 Å, and lies 0.8 Å off the site. At a charge of 0, it has 1 O at 1.82 Å, where O had 4 Y at 2.25 to 2.33 Å (of which 4 Y are now 2.57 to 3.75 Å away), and lies 1.4 Å off the site. At a charge of +3, with one unpaired electron and 55% of the atoms' spin on two Y, it has 3 O at 1.70 Å, where O had 4 Y at 2.25 to 2.33 Å (of which 4 Y are now 2.80 to 4.83 Å away), and lies 2.4 Å off the site, and one O atom has moved 0.8 Å off its site. At a charge of +4, it has 3 O at 1.69 Å, where O had 4 Y at 2.25 to 2.33 Å (of which 4 Y are now 2.80 to 4.84 Å away), and lies 2.3 Å off the site, and one O atom has moved 0.8 Å towards the defect's site. At a charge of +5, with one unpaired electron and 69% of the atoms' spin on four Y, it has 4 O at 1.63 Å, where O had 4 Y at 2.25 to 2.33 Å (of which 4 Y are now 2.91 to 4.85 Å away), and lies 2.4 Å off the site, and one O atom has moved 2.7 Å towards the defect's site.", "At a charge of +2 it or the atoms near it can rearrange, but the best such structure that was found misses being stable by 0.19 eV where it comes nearest: it has 2 O at 1.76 Å, where O had 4 Y at 2.25 to 2.33 Å (of which 4 Y are now 2.73 to 4.06 Å away), and lies 1.7 Å off the site.", "Of that relaxation, 0.33 eV is the correction for the cell's size, mostly for the ions' polarisation beyond it. The motion and its forces are only those within the cell. By the forces that set off that motion, the phonons' mean energy is 53 meV, and so the Huang–Rhys factor is 18. That makes the band 0.53 eV wide at half its height in the cold, and 0.61 eV at 300 K. The two states' parabolas cross 1.3 eV up, which is the classical barrier to capture without light. Any error in HSE06's gap passes into these energies. Stiff modes rule the phonons' mean energy, so the Huang–Rhys factor is a lower bound. The hole is taken from its band's edge, though by this method it first traps itself in this crystal, by 0.51 eV, which would lower the zero-phonon line by as much. In our tests of an earlier version of this method in GaN, emission peaks were 0.15 to 0.9 eV too low, or 4 to 26% of its gap.", "At a charge of +6 the correction for the cell's size is 5.1 eV. It takes the charge as a point, and hasn't been tested here at so high a charge, so what rests on that state is less sure than usual.", "The closed shell at a charge of +2 came out unstable beside a stable open one, from whose structure it may not have been started. So a lower form or spin of it may have been missed, and its energy and levels aren't settled.", "These numbers aren't settled, and are only for information. The charges that came out stable are +6, +5, +4, +3, 0 and −2. With the Fermi level at the valence-band top, the formation energy came out at −3.05 eV at a charge of +2. Counted from the valence-band top, the runs put the level (+3/0) at 3.59 eV.", "O₂ is taken as no richer than at 1000 K and 1 bar, and all else is at 0 K. With the Fermi level less than 2.52 eV above the valence-band top its energy is below zero, so it would form until it had pushed the Fermi level back.", "The size correction reaches 5.1 eV in the first supercell, so the energy at a charge of +6, +5 and +4 is less sure. The charge +5 is stable by only 0.05 eV, which is within this method's error, so it may not be stable at all. Its structure at a charge of +6 isn't described here, and may differ by bonds that are broken or made. HSE06 often makes so wide a gap too narrow, by a few tenths of an eV or, in the widest, by over 2 eV, so levels may lie further from one edge or both than is given, and one just inside the true gap may be missed. The edges' error also passes into the formation energies of charged states, and of those with a shallow or localised carrier.", "The chemical potentials rest on energies at 0 K in r²SCAN, by our DFT code, of the elements, the host and any competing phases, each relaxed within its symmetry and searched for lower magnetic states in small cells. Those phases were picked from lists of known and predicted crystals by earlier calculations and learned potentials' estimates, so one may have been missed. Unmeasured cells that seem to be only the host with a little of the guest weren't counted.", "The potentials depend on a compound of which our lists have no measured structure. If it isn't really so stable, the defect would usually cost less.", "Between the charges +4 and +3 this Si's Bader charge changes by only 0.03 e, so the carriers that make that difference probably lie mostly on the host's atoms."], "on HSE06": ["Our DFT code then relaxed the perfect cell and nine of the defect's structures in HSE06, on the same lattice. The perfect cell's atoms hardly moved. The valence-band top and the gap of 5.65 eV are HSE06's by our DFT code for the crystal's own cell, whose atoms were relaxed likewise, but on a k-mesh and with its symmetry kept. That hardly changed the gap.", "The study in r²SCAN has these doubts. The closed shell at a charge of +2 came out unstable beside a stable open one, from whose structure it may not have been started. So a lower form or spin of it may have been missed, and its energy and levels aren't settled. The hybrid started only from its structures, so a level beside a charge of +2 isn't settled here either.", "At each structure's end our DFT code searched for a lower electronic state, with the net spin free. The atoms were held in that search, so it can miss a state that is lower only once they have moved. For the states that count it found none more than 0.03 eV lower.", "With r²SCAN, VASP also relaxed the states that are stable or nearly so in a larger supercell, of 160 atoms whose images lie 15.0 Å apart, and corrected them likewise. That changed their energies by +0.67 eV at +6, +0.45 eV at +5, +0.19 eV at +4, +0.18 eV at +3, +0.11 eV at +2, −0.01 eV at +1, −0.04 eV at 0, −0.04 eV at −1 and −0.02 eV at −2. HSE06 wasn't run in that cell, and its energies at those charges are given the same changes. A still larger cell might move a level by up to as much again, either way. Any other charge takes the change of the nearest one that was repeated.", "As the Fermi level rises through the gap, the defect's charge seems to go from +6 to +5, then +4, then +3, then 0, then −2. (+6/+5) lies 2.10 eV above the valence-band top and 3.55 eV below the conduction-band bottom. (+5/+4) lies 2.21 eV above the valence-band top and 3.44 eV below the conduction-band bottom. (+4/+3) lies 3.33 eV above the valence-band top and 2.33 eV below the conduction-band bottom. (+3/0) isn't settled, and came out 3.68 eV above the valence-band top and 1.97 eV below the conduction-band bottom. It takes more than one electron at once (negative U), and there the charge +2 lies 0.23 eV higher and +1 lies 0.32 eV higher. (0/−2) lies 4.85 eV above the valence-band top and 0.80 eV below the conduction-band bottom. It takes more than one electron at once, but there the charge −1 lies 0.07 eV higher, so near that a negative U isn't shown.", "Not all of that study's levels are settled.", "At a charge of −2, it has 4 Y at 2.54 to 3.04 Å and 1 O at 2.66 Å, where O had 4 Y at 2.25 to 2.33 Å, and lies 0.9 Å off the site. At a charge of 0, it has 1 O at 1.82 Å, where O had 4 Y at 2.25 to 2.33 Å (of which 4 Y are now 2.59 to 3.78 Å away), and lies 1.5 Å off the site. At a charge of +3, with one unpaired electron and 61% of the atoms' spin on three Y, it has 3 O at 1.69 Å, where O had 4 Y at 2.25 to 2.33 Å (of which 4 Y are now 2.79 to 4.86 Å away), and lies 2.4 Å off the site, and one O atom has moved 0.8 Å off its site. At a charge of +4, it has 3 O at 1.68 Å, where O had 4 Y at 2.25 to 2.33 Å (of which 4 Y are now 2.80 to 4.86 Å away), and lies 2.3 Å off the site, and one O atom has moved 0.8 Å towards the defect's site. At a charge of +5, with one unpaired electron and 70% of the atoms' spin on four Y, it has 4 O at 1.63 Å, where O had 4 Y at 2.25 to 2.33 Å (of which 4 Y are now 2.90 to 4.88 Å away), and lies 2.4 Å off the site, and one O atom has moved 2.7 Å towards the defect's site.", "At a charge of +2 it can rearrange, but the best such structure that was found misses being stable by 0.23 eV where it comes nearest: it has 2 O at 1.75 Å, where O had 4 Y at 2.25 to 2.33 Å (of which 4 Y are now 2.75 to 4.10 Å away), and lies 1.7 Å off the site.", "The defect's own relaxation in HSE06 gained 0.04 eV at +6, 0.02 eV at +5, 0.03 eV at +4, 0.03 eV at +3, 0.02 eV at +2, 0.02 eV at +1, 0.02 eV at 0, 0.02 eV at −1 and 0.01 eV at −2.", "At a charge of +3 the defect can capture a hole from the valence-band top, which frees 3.33 eV. The atoms then move, by 2.4 amu^½ Å in mass-weighted distance, and give 0.95 eV to phonons, so the emission peaks at 2.38 eV. Of that relaxation, 0.33 eV is the correction for the cell's size, mostly for the ions' polarisation beyond it. The motion and its forces are only those within the cell. By the forces that set off that motion, the phonons' mean energy is 54 meV, and so the Huang–Rhys factor is 18. That makes the band 0.53 eV wide at half its height in the cold, and 0.60 eV at 300 K. The two states' parabolas cross 1.5 eV up, which is the classical barrier to capture without light. Any error in HSE06's gap passes into these energies. Stiff modes rule the phonons' mean energy, so the Huang–Rhys factor is a lower bound. This hybrid's light, as it's calculated here, wasn't checked against measurement.", "At a charge of +6 the correction for the cell's size is 4.4 eV. It takes the charge as a point, and hasn't been tested here at so high a charge, so what rests on that state is less sure than usual.", "The charge +5 is stable by only 0.05 eV, which is within this method's error, so it may not be stable at all. HSE06 often makes so wide a gap too narrow, by a few tenths of an eV or, in the widest, by over 2 eV, so levels may lie further from one edge or both than is given, and one just inside the true gap may be missed."], "on DD-RSH-CAM": ["Our DFT code then relaxed the perfect cell and nine of the defect's structures in DD-RSH-CAM, on the same lattice. The perfect cell's atoms moved by up to 0.01 Å, which gained 0.03 eV, and the defect's structures were given the same moves beforehand. The valence-band top and the gap of 7.08 eV are DD-RSH-CAM's by our DFT code for the crystal's own cell, whose atoms were relaxed likewise, but on a k-mesh and with its symmetry kept. That hardly changed the gap. DD-RSH-CAM's share of exact exchange falls from 100% at short range to 27% at long range, which is the inverse of the crystal's electronic permittivity, and is half way between at 0.3 Å.", "The study in r²SCAN has these doubts. The closed shell at a charge of +2 came out unstable beside a stable open one, from whose structure it may not have been started. So a lower form or spin of it may have been missed, and its energy and levels aren't settled. The hybrid started only from its structures, so a level beside a charge of +2 isn't settled here either.", "At each structure's end our DFT code searched for a lower electronic state, with the net spin free. The atoms were held in that search, so it can miss a state that is lower only once they have moved. For the states that count it found none more than 0.03 eV lower.", "With r²SCAN, VASP also relaxed the states that are stable or nearly so in a larger supercell, of 160 atoms whose images lie 15.0 Å apart, and corrected them likewise. That changed their energies by +0.67 eV at +6, +0.45 eV at +5, +0.19 eV at +4, +0.18 eV at +3, +0.11 eV at +2, −0.01 eV at +1, −0.04 eV at 0, −0.04 eV at −1 and −0.02 eV at −2. DD-RSH-CAM wasn't run in that cell, and its energies at those charges are given the same changes. A still larger cell might move a level by up to as much again, either way. Any other charge takes the change of the nearest one that was repeated.", "As the Fermi level rises through the gap, the defect's charge seems to go from +6 to +5, then +4, then +3, then 0, then −2. (+6/+5) lies 3.09 eV above the valence-band top and 3.99 eV below the conduction-band bottom. (+5/+4) lies 3.63 eV above the valence-band top and 3.45 eV below the conduction-band bottom. (+4/+3) lies 4.38 eV above the valence-band top and 2.70 eV below the conduction-band bottom. (+3/0) isn't settled, and came out 4.86 eV above the valence-band top and 2.23 eV below the conduction-band bottom. It takes more than one electron at once (negative U), and there the charge +2 lies 0.35 eV higher and +1 lies 0.42 eV higher. (0/−2) lies 5.94 eV above the valence-band top and 1.14 eV below the conduction-band bottom. It takes more than one electron at once, but there the charge −1 lies 0.09 eV higher, so near that a negative U isn't shown.", "That puts (+6/+5) 3.67 eV, (+5/+4) 3.57 eV, (+4/+3) 2.40 eV, (+3/0) 2.07 eV and (0/−2) 0.85 eV below HSE06's conduction-band bottom. Not all of that study's levels are settled.", "At a charge of −2, it has 4 Y at 2.54 to 3.04 Å and 1 O at 2.68 Å, where O had 4 Y at 2.26 to 2.32 Å, and lies 0.9 Å off the site. At a charge of 0, it has 1 O at 1.78 Å, where O had 4 Y at 2.26 to 2.32 Å (of which 4 Y are now 2.60 to 3.83 Å away), and lies 1.5 Å off the site. At a charge of +3, with one unpaired electron and 61% of the atoms' spin on three Y, it has 3 O at 1.66 Å, where O had 4 Y at 2.26 to 2.32 Å (of which 4 Y are now 2.82 to 4.89 Å away), and lies 2.4 Å off the site, and one O atom has moved 0.8 Å off its site. At a charge of +4, it has 3 O at 1.66 Å, where O had 4 Y at 2.26 to 2.32 Å (of which 4 Y are now 2.81 to 4.87 Å away), and lies 2.4 Å off the site, and one O atom has moved 0.9 Å towards the defect's site. At a charge of +5, with one unpaired electron and 70% of the atoms' spin on four Y, it has 4 O at 1.61 Å, where O had 4 Y at 2.26 to 2.32 Å (of which 4 Y are now 2.91 to 4.91 Å away), and lies 2.4 Å off the site, and one O atom has moved 2.6 Å towards the defect's site.", "At a charge of +2 it can rearrange, but the best such structure that was found misses being stable by 0.35 eV where it comes nearest: it has 2 O at 1.71 Å, where O had 4 Y at 2.26 to 2.32 Å (of which 4 Y are now 2.74 to 4.08 Å away), and lies 1.7 Å off the site, and one O atom has moved 0.7 Å towards the defect's site.", "The defect's own relaxation in DD-RSH-CAM gained 0.17 eV at +6, 0.13 eV at +5, 0.11 eV at +4, 0.12 eV at +3, 0.10 eV at +2, 0.06 eV at +1, 0.05 eV at 0, 0.04 eV at −1 and 0.03 eV at −2.", "At a charge of +4 the defect can capture a hole from the valence-band top, which frees 3.63 eV. The atoms then rearrange, by 11.0 amu^½ Å in mass-weighted distance, and give 2.97 eV to phonons, so the emission peaks at 0.66 eV. That relaxation includes its change of −0.25 eV from the first supercell to the larger one in r²SCAN, since that cell changed the two charges' energies unequally. Of the first supercell's 3.22 eV, 0.41 eV is the correction for the cell's size, mostly for the ions' polarisation beyond it. The motion and its forces are only those within the cell. An atom moves by 1.5 Å or more, even to the nearest copy of the final structure. Any error in DD-RSH-CAM's gap passes into these energies. So this capture's relaxation probably includes a step from one well to another, which one pair of parabolas doesn't describe, and no phonon energy, Huang–Rhys factor, barrier or width is given. By these energies so much of what the capture frees goes to phonons that it would hardly give light, so its peak is only for information. This hybrid's light, as it's calculated here, wasn't checked against measurement.", "At a charge of +6 the correction for the cell's size is 4.5 eV. It takes the charge as a point, and hasn't been tested here at so high a charge, so what rests on that state is less sure than usual.", "In our tests on oxides of Zn, Cd or main-group metals, DD-RSH-CAM's gap was usually wider than the measured one, in nine of them by 0.7 eV on average. So this gap may be too wide, and levels may lie nearer one edge or both than is given."]}, "run_times": ["HSE06 single point, with a search for lower states, in our DFT code, 2 runs (80 atoms): 388 to 441 s each on 8 vCPUs (AMD EPYC, Intel Xeon).", "HSE06 relaxation, with a search for lower states, in our DFT code, 10 runs (80 atoms): 232 to 4,728 s each on 8 vCPUs (AMD EPYC, Intel Xeon).", "HSE06 band edges of the host in our DFT code (40 atoms): 54 s on 16 vCPUs (AMD EPYC).", "HSE06 relaxation of the host's own cell in our DFT code (40 atoms): 318 s on 8 vCPUs (Intel Xeon).", "HSE06 band edges of the host in our DFT code (40 atoms): 151 s on 8 vCPUs (Intel Xeon).", "DD-RSH-CAM single point, with a search for lower states, in our DFT code, 2 runs (80 atoms): 528 to 725 s each on 8 vCPUs (AMD EPYC).", "DD-RSH-CAM relaxation, with a search for lower states, in our DFT code, 10 runs (80 atoms): 414 to 5,160 s each on 8 vCPUs (AMD EPYC, Intel Xeon).", "DD-RSH-CAM band edges of the host in our DFT code (40 atoms): 93 s on 16 vCPUs (AMD EPYC).", "DD-RSH-CAM relaxation of the host's own cell in our DFT code (40 atoms): 278 s on 8 vCPUs (AMD EPYC).", "DD-RSH-CAM band edges of the host in our DFT code (40 atoms): 675 s on 8 vCPUs (Intel Xeon).", "HSE06 single point of a reference in our DFT code, 2 runs (2 atoms): 10 to 11 s each on 8 vCPUs (AMD EPYC).", "r²SCAN single point, with a search for lower states, in our DFT code, 7 runs (80 atoms): 51 to 172 s each on 8 vCPUs (AMD EPYC, Intel Xeon).", "r²SCAN single point of a reference in our DFT code, 2 runs (2 atoms): 3 to 9 s each on 8 vCPUs (AMD EPYC).", "G₀W₀ of the host in our DFT code (40 atoms): 73 s on 16 vCPUs (Intel Xeon).", "G₀W₀ of a doped supercell in our DFT code, 5 runs (80 atoms): 119 to 134 s each on 16 vCPUs (Intel Xeon)."]}